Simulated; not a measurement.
{"formula": "NbFeRh2", "space_group": "P4/mmm", "property": "plasma frequency and Fermi velocity", "method": {"name": "r²SCAN", "program": "The DFT code and BoltzTraP2 26.3.1", "known_error": "In our tests on 28 metals, its plasma frequencies missed the measured ones by 13% in the median and were mostly too high, most of all in the magnets Fe and FeSn, at 1.7 and 2.6 times the measured."}, "notes": ["BoltzTraP2 interpolated the bands from 320 irreducible k-points. The sums over the Fermi surface are at 300 K, without spin–orbit coupling. The plasma frequency is Drude's, unscreened. All electrons are taken to have one mean free path λ, which isn't calculated. Correlations that make electrons heavier are left out.", "These are the figures of the magnetic order that is given, and can change much with that order.", "The remaining notes are on the crystal's structure and ground state.", "r²SCAN puts the magnetic metals Cr, Fe and Co too low in energy beside many of their compounds, so one that has been made can seem unstable, most of all where that element is among its competing phases.", "r²SCAN can give a metal moments that are too large, or that the real one lacks, and can choose the wrong order."], "structure": {"cell": {"a": 3.931, "c": 3.689}, "sites": [["Nb", "1a", 0, 0, 0], ["Fe", "1c", 0.5, 0.5, 0], ["Rh", "2e", 0, 0.5, 0.5]], "relaxed_in": "r²SCAN", "starting_structure": "a calculated one from the Alexandria database"}, "values": {"plasma_frequency_eV": 5.02, "rms_fermi_velocity_1e5_m_per_s": 5.27, "resistivity_times_mean_free_path_1e-16_ohm_m2": 11.7, "lowest_plasma_frequency_eV": 4.89, "highest_plasma_frequency_eV": 5.27, "resistivity_times_mean_free_path_along_best_axis_1e-16_ohm_m2": 10.6, "resistivity_times_mean_free_path_along_worst_axis_1e-16_ohm_m2": 12.3, "spin_polarisation_of_current_percent": -40}, "ground_state": {"method": "r²SCAN", "program": "dft", "energy_above_hull_meV_per_atom": 9, "magnetic_order": "ferromagnetic"}, "notes_on_the_results": {"notes": ["The plasma frequency is 4.89 eV in the ab plane and 5.27 along c, with a root mean square of 5.02.", "The resistivity times λ is 12.3 × 10⁻¹⁶ Ω m² in the ab plane and 10.6 along c, with a harmonic mean of 11.7.", "The mean plasma frequency is 2.74 eV for the majority spin and 4.20 eV for the minority spin, which add in squares. In these sums the two spins have 0.07 and 0.42 states per eV and atom, with root-mean-square velocities of 7.55 and 4.77 × 10⁵ m/s. With one relaxation time, the current's spin polarisation is 40%, in favour of the minority spin."]}, "run_times": {"this_property": ["r²SCAN single point with band energies, 3 runs (4 atoms, 3,744 k-points, spin-polarised): from 10 s (bands at 135 k-points) to 15 s (bands at 320 k-points) on 16 vCPUs (AMD EPYC), summing to 39 s.", "BoltzTraP2, band interpolation and Boltzmann transport, 2 runs (4 atoms, 13 bands): 13 s (135 irreducible k-points) and 15 s (320 irreducible k-points) on 4 vCPUs (AMD EPYC).", "Together these used 12 vCPU-minutes."]}}